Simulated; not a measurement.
{"material": "amorphous Si₈₅Y₁₅ oxide", "nominal_atomic_percent": {"O": 65.81, "Si": 29.06, "Y": 5.13}, "how_its_cells_were_made": "The learned potential PET-MAD-S 1.6 cooled 6 melts of about 100 atoms (starting temperature 4100 to 4500 K) at 91 to 99 K/ps, with its pressure corrected to DFT's, to 45% of their starting temperature, and then to 300 K in a few ps. VASP, in r²SCAN+rVV10 without spin, then relaxed each glass's atoms and volume at 0 K. Springs kept the hot anions from pairing. So fast a quench leaves more disorder than a real glass has, and the composition may really crystallise or unmix.", "cell": "Number 4 of 6. One cell's values scatter about the glass's.", "atoms_in_the_cell": {"O": 64, "Si": 29, "Y": 4}, "structure": {"method": "A learned potential's quench, last relaxed in r²SCAN+rVV10 by our DFT code.", "cubic_cell_side_angstrom": 11.23, "positions_angstrom": {"O": [[6.14, 11.01, 3.05], [8.78, 10.91, 3.09], [6.41, 4.39, 6.24], [7.62, 3.92, 8.52], [3.94, 0.34, 8.2], [1.72, 1.83, 7.48], [8.49, 3.74, 1.47], [1.49, 4.36, 6.74], [3.89, 4.51, 3.92], [8.39, 9.48, 8.51], [5.24, 7.49, 8.76], [2.31, 9.1, 3.05], [6.24, 0.33, 9.48], [1.65, 2.25, 1.09], [6.87, 6.78, 1.26], [10.79, 10.11, 7.23], [0.22, 5.73, 8.64], [8.66, 6.31, 8.01], [2.53, 1.04, 10.28], [10.13, 10.98, 0.72], [4.71, 6.08, 11.0], [6.75, 2.17, 2.55], [5.77, 2.29, 7.74], [7.35, 4.41, 3.79], [8.08, 6.33, 5.44], [4.62, 1.92, 4.05], [4.28, 10.19, 10.43], [3.81, 3.25, 6.28], [1.11, 8.09, 7.76], [7.47, 8.74, 2.64], [4.39, 6.51, 2.28], [11.0, 8.72, 9.94], [9.45, 4.98, 10.19], [10.33, 5.26, 6.27], [0.14, 10.7, 2.97], [6.81, 9.19, 0.1], [10.66, 3.33, 8.1], [1.87, 10.13, 9.13], [7.86, 0.83, 0.17], [0.78, 4.01, 10.49], [9.86, 0.35, 9.32], [5.91, 4.42, 1.54], [5.15, 4.78, 8.61], [5.68, 6.3, 4.56], [2.06, 10.9, 1.19], [6.97, 1.23, 5.06], [2.42, 4.83, 1.14], [10.04, 1.78, 2.44], [2.22, 7.73, 10.27], [10.06, 2.2, 11.09], [2.11, 2.6, 4.79], [4.21, 1.28, 1.12], [9.17, 8.05, 0.65], [3.24, 7.15, 4.62], [0.99, 8.57, 5.24], [9.99, 7.87, 6.35], [7.46, 9.9, 5.08], [8.67, 0.32, 6.9], [0.53, 8.72, 1.21], [7.04, 6.0, 9.96], [6.1, 10.94, 7.03], [1.23, 6.8, 3.03], [0.02, 6.48, 0.04], [11.06, 4.01, 1.59]], "Si": [[3.67, 3.09, 4.65], [2.18, 2.92, 6.44], [7.6, 8.2, 1.1], [10.08, 0.17, 2.31], [8.23, 5.27, 9.17], [6.89, 5.34, 5.03], [1.28, 3.81, 0.87], [6.06, 1.31, 3.71], [11.03, 5.3, 10.12], [7.47, 10.08, 3.48], [2.7, 1.09, 0.71], [9.33, 0.71, 10.88], [5.45, 6.11, 9.51], [10.7, 8.06, 0.15], [4.23, 6.1, 3.91], [1.25, 9.9, 2.12], [1.32, 8.59, 9.3], [5.5, 5.93, 1.19], [1.84, 7.83, 4.06], [3.21, 10.94, 9.52], [6.18, 3.84, 7.75], [9.88, 2.95, 1.35], [0.13, 8.68, 6.63], [0.05, 4.63, 7.41], [7.14, 3.73, 2.35], [7.36, 11.22, 6.04], [9.42, 10.57, 8.0], [5.49, 0.78, 8.15], [9.27, 6.45, 6.52]], "Y": [[6.35, 9.26, 9.13], [0.49, 1.91, 9.18], [5.87, 0.09, 0.44], [2.29, 6.92, 1.07]]}}, "density": {"method": "The volume that VASP's r²SCAN+rVV10 gave after the learned potential's quench.", "known_error": "It was 4% from the measured density (root mean square) in 45 oxide glasses and dense films.", "g_per_cm3": 2.57}, "thermal_conductivity": {"method": "Calculated by the harmonic theory of Allen and Feldman, in r²SCAN+rVV10 without spin, by our plane-wave PAW DFT code. That relaxed the cell's atoms again at its volume, to 0.003 eV/Å, and found its force constants by perturbation theory, at 500 eV and Γ. They were interpolated to 4×4×4 wavevectors, with the long-ranged forces of the Born charges. A mode's diffusivity sums its couplings to the others by the heat flux, and we gave that sum's delta function a Gaussian's standard deviation of 1.5 meV, which is four spacings of the lower half of the modes. The modes have Bose–Einstein statistics, and the structure is frozen at every temperature. Anharmonicity, the long free paths of sound waves, any electrons' heat and a film's interfaces are left out.", "known_error": "It usually reads low, and it failed its check on films. For about 55 bulk oxide glasses at room temperature, it gave a median 0.8 of the measured value, and 0.65 to 1.1 for eight in ten. About a quarter of those were measured as diffusivities, which we multiplied by our own heat capacities. For 19 oxide and nitride films the median was 0.8 too, but that range was 0.5 to 1.6, and it predicted the changes between one laboratory's films no better than assuming none. In–Zn and In–Ga–Zn oxides read 0.45 to 0.75, and no oxide of Hf or Zr could be checked. Other temperatures are nearly unchecked, and the cold values can be much lower still, as Si₃N₄'s was at 100 K.", "at_300_k_w_per_m_k": 0.783, "along_x_y_and_z_at_300_k_w_per_m_k": [0.81, 0.734, 0.804], "by_temperature_w_per_m_k": {"100 K": 0.395, "150 K": 0.545, "200 K": 0.65, "250 K": 0.725, "300 K": 0.783, "400 K": 0.862, "500 K": 0.911, "600 K": 0.944}}, "dielectric_response": {"method": "Perturbation theory in r²SCAN+rVV10 by our DFT code, on a shifted 2×2×2 mesh, with the ions' part from the harmonic modes at Γ. One soft mode can dominate that part in a cell.", "known_error": "These weren't themselves checked against measurements. In 356 oxide cells both constants were a median 2% above those of a method in VASP, whose static constant erred by about 25% against measured oxides. That one was 1.6 to 1.8 times too high for five of nine films with much La or Zr, and only 0.4 to 0.6 of the four highest measured constants, those of Nb₂O₅, SrTa₂O₆, LaLuO₃ and a bismuth borate.", "electronic_dielectric_constant": 2.32, "static_dielectric_constant": 4.84, "mean_born_charges_e": {"O": -1.66, "Si": 3.19, "Y": 3.43}}, "run_times": ["r²SCAN+rVV10 relaxation, perturbation theory with a field and Allen–Feldman sums in our DFT code (97 atoms): 387 s on 16 vCPUs (AMD EPYC)."]}